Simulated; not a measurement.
{"title": "the first reaction of H• near the Ge–Si back bond of (*Si)₂(*SiH)GeH, on Si(100)-(2×1), with one H on each dimer atom", "sort": "an etchant's first reaction at a bond", "process": "chemical etching, by neutral molecules or atoms in a vacuum, with no ions, light or solvent", "equation": "the surface + H(g) → H (on its neighbour Si41), with the surface's Si37–Si41 parted", "notation": "A star marks an atom that is bound to the rest of the solid, a dot a dangling bond, and (g) one molecule or atom in the gas.", "surface": "Si(100)-(2×1), with one H on each dimer atom. Ge took the place of the reacting Si atom.", "molecules": ["H, hydrogen atom"], "method": {"slab": "The slab was cut from the bulk crystal, with 7 atomic layers and an H-capped back. The lowest 2 layers and their H are held. For this record DFT relaxed all but the 32 held atoms of the slab's 80 (GeSi₅₅H₂₄), in a periodic cell of 10.87 by 10.87 Å at 90° (1.18 nm²) that is 25 Å high.", "dft": "Plane-wave PAW DFT, with a cutoff of 510 eV (around which the plane waves fade out), a 2×2 mesh of k-points shifted from Γ by 0.5 and 0.5 of a step, Gaussian smearing of 0.01 eV and a dipole correction. Each gas is one molecule in a box, at the same cutoff. Structures were converged on r²SCAN+rVV10's own forces, to 0.03 eV/Å unless a doubt says otherwise, by our optimiser, in which a learned potential only chooses the next point. Each energy is then a single point with a search for lower electronic states, magnetic ones included. The values in HSE06-D3(BJ), rev-vdW-DF2 and RPBE are such single points on r²SCAN+rVV10's structures, and not those methods' own minima or saddles. RPBE has no dispersion term, so can put a state that dispersion binds, as it does a large adsorbed molecule, far too high.", "search": "Paths were searched with the potential PET-MAD (PET-MAD-S 1.6, learned from r²SCAN without spin), with D3(BJ) added. From 3 choices of reacting atoms it relaxed 80 poses with the bonds half made, tried to climb from 5 of them to saddles, and drove the bonds from 10 other starts, and found 5 paths, repeats included. The choices were of these sorts: at the reacting atom; at its neighbour. One of the lowest paths was then tried in DFT. A lower path, or another reaction altogether, may exist. Any barrier between the gas and the path's start wasn't searched for in DFT. Beside those counts, a second search from 23 new starts, with another learned potential, offered DFT no further path. Paths that begin after some other reaction were refused.", "clusters": "A value “on a cluster” is the slab's in HSE06-D3(BJ), plus the named method's less HSE06-D3(BJ)'s on H19GeSi9, which is cut from each structure around the reacting atoms, with H on its 14 cut bonds. A gas is its own cluster. Those runs are the DFT code's, all-electron and scalar-relativistic, with the functionals in x2c-TZVPPall with added diffuse functions, and with no counterpoise correction. CCSD(T) is on restricted Hartree–Fock orbitals, with a frozen core and frozen natural orbitals, in x2c-TZVPPall, and MP2 adds the step to x2c-QZVPPall with diffuse functions, without extrapolating. Whatever the cluster leaves out, such as most of a molecule's binding by dispersion, stays the hybrid's. As a test of the cut, the change from r²SCAN+rVV10 to HSE06-D3(BJ) in the reaction energy differs by 0.03 eV between cluster and slab, or 3% of that value.", "zero_point_terms": "They are harmonic, from the vibrations of 8 atoms at and around the reacting bonds, with all the others held.", "warnings": "The optimiser's points go through the program's interface for dynamics, which can warn of a trajectory's energy whenever the search jumps to an unrelated structure. A real change of electronic state at a given structure shows against its single point, and is then listed as a doubt."}, "known_errors": ["For five abstractions of H from silanes and germane by H or Br atoms in the gas, whose measured activation energies are 0.03 to 0.22 eV, r²SCAN+rVV10 and HSE06-D3(BJ) gave no barrier, and CCSD(T) on r²SCAN+rVV10's paths was 67% too low, so all missed our mark. The highest step of one atom's removal didn't predict the measured activation energies of eight whole etches of Si and SiO₂, and missed our mark. Three of those, all by halogens or their atoms, had a stage for which no path to a stable product was found, and the other five were off by 0.8 eV on average (about 80%).", "In a random 44 steps with a whole barrier, a harder search from another seed moved that by a mean 0.04 eV (3%), and lowered no highest saddle by over 0.05 eV, but in two it found only a barrier 0.3 or 0.5 eV (5 or 48%) higher. Of eight with a partial or stray path, it lowered one by 1.05 eV (75% of those barriers' mean). Of 11 with no barrier, it gave a saddle in one. ", "Energies are electronic ones, extrapolated to no smearing, with no zero-point, thermal or entropy terms and no spin–orbit coupling. They hold for this slab and coverage, and the slab's size wasn't varied for this case.", "Only this bond was searched, so the etchant may react more easily at another. "], "doubts": ["Semilocal DFT spreads an unpaired electron too widely, which usually lowers a radical's barriers, and can remove them.", "This is the flat monohydride, whereas a wafer that was last cleaned in HF is rougher and richer in H.", "Some of these results are doubtful; see the notes after them."], "reacting_bonds": {"mechanism_searched": "A search for the cleavage of just this bond found no path from the whole etchant and surface. So this one asked only for the radical's binding to either of its atoms, and the equation tells what followed. A further try then did find a path for that cleavage, which has a record of its own.", "how_the_search_began": "at its neighbour", "bonds_to_form": ["Si41–H81"]}, "outcome": "No barrier was found along this path. DFT followed it downhill to the reacted state. It starts 0.08 eV below the reactants apart, with the gas's nearest atom 2.4 Å from one of the surface's.", "values": [{"quantity": "barrier from the path's start to its end", "definition": "No saddle was found, in r²SCAN+rVV10. The other methods didn't test that.", "eV": {"r²SCAN+rVV10": 0.0}}, {"quantity": "reaction energy", "definition": "The energy of the path's end less that of the reactants apart. It's negative where the step releases energy. The product is the minimum in which this path ends, and may not be the lowest.", "eV": {"r²SCAN+rVV10": -1.03, "CCSD(T) on a cluster": -0.91, "HSE06-D3(BJ)": -0.96, "rev-vdW-DF2": -1.12, "RPBE": -0.88, "ωB97M-V on a cluster": -0.97}, "agreement": "The slab's 3 methods with dispersion agree on the sign, and span 0.16 eV, or 16% of r²SCAN+rVV10's value. RPBE, without dispersion, has the same sign as r²SCAN+rVV10.", "zero_point_term_to_add_eV": {"r²SCAN+rVV10": 0.18}}], "states": {"about": "All of these are r²SCAN+rVV10's, unless a key names another method. An atom's number is its place in the cell, and a bonded neighbour is any atom within about 1.3 times the sum of the covalent radii, which at a saddle can be a mere contact. Energies count from the surface before the step, with any arriving gas far away. Stiff vibrations are the harmonic ones above 1300 cm⁻¹, of the atoms around the reacting bonds alone. Bader's charges are left out where their basins were doubtful, and on a slab with covalent bonds between like atoms, where their signs can mislead. Löwdin's are on another scale, and are too positive by the electrons that their orbitals miss, as their mean shows. Atoms' moments are Hirshfeld's. A slab's gap and edges are those of the whole thin slab at its k-points, surface states and underside included, so they aren't the material's own. Those points omit Γ, so they can overstate even the slab's gap, and serve only to compare states. The dipole is the whole cell's, and is positive where its positive end is on top.", "in_order": [{"state": "the surface before the step", "is": "a minimum", "stiff_vibrations_per_cm": [2065, 2159], "bonded_neighbours_Å": {"Si41": "Si37 2.35, Si50 2.35, Si34 2.38, Ge49 2.39"}, "loewdin_charges_e": {"Si41": 0.04, "mean of all atoms": 0.04}, "gap_eV": {"r²SCAN+rVV10": 1.7, "HSE06-D3(BJ)": 2.12}, "band_edges_from_the_vacuum_eV": {"r²SCAN+rVV10": {"highest_filled": -5.23, "lowest_empty": -3.53}, "HSE06-D3(BJ)": {"highest_filled": -5.47, "lowest_empty": -3.34}}, "dipole_e_Å": 0.04}, {"state": "the arriving gas", "is": "an atom of H", "bonded_neighbours_Å": {"H81": "none"}, "loewdin_charges_e": {"H81": 0.0, "mean of all atoms": 0.0}, "moments_muB": {"molecule": 1.0, "H81": 1.0}}, {"state": "the path's start", "is": "no minimum, but the point from which DFT's free relaxation began, as the potential's search placed it", "energy_eV": -0.08, "lengths_Å": {"Si41–H81": 3.61}}, {"state": "the path's end", "is": "a minimum", "energy_eV": -1.03, "lengths_Å": {"Si41–H81": 1.51}, "stiff_vibrations_per_cm": [2031, 2047, 2144], "bonded_neighbours_Å": {"Si41": "H81 1.51, Si50 2.36, Si34 2.40, Ge49 2.40", "H81": "Si41 1.51"}, "loewdin_charges_e": {"Si41": 0.12, "H81": -0.07, "mean of all atoms": 0.04}, "moments_muB": {"cell": 1.0, "Si37": 0.44}, "gap_eV": {"r²SCAN+rVV10": 0.83, "HSE06-D3(BJ)": 1.12}, "dipole_e_Å": -0.02, "other_bonds_since_the_reactants": "Si37–Si41 parted"}]}, "structures": {"about": "Positions in Å of the reacting groups and the atoms that hold them, with the vacuum along +z. The minima and saddles are r²SCAN+rVV10's. The slab is periodic in its plane, so two bonded atoms may be printed a cell apart.", "the path's start": "Si34 2.72 8.15 12.49; Si37 5.44 5.44 12.24; Si41 4.17 6.74 13.73; Ge49 3.22 4.93 14.99; Si50 5.95 7.66 14.95; H81 3.35 7.57 17.15", "the path's end": "Si34 2.73 8.15 12.50; Si37 5.47 5.40 12.21; Si41 3.81 7.10 14.37; Ge49 3.21 4.87 15.04; Si50 6.01 7.67 15.01; H81 3.06 7.86 15.44"}, "notes_on_the_results": {"doubts": ["By the path's end, Si37–Si41 parted too. The search didn't ask for that, and the energies include it."]}, "run_times": ["r²SCAN+rVV10 relaxation, with the learned potential PET-MAD choosing the steps, 7 runs (80 to 81 atoms): 28 to 408 s each on 16 vCPUs (AMD EPYC, Intel Xeon).", "r²SCAN+rVV10 single point, with a search for lower electronic states, 11 runs (80 to 81 atoms): 62 to 414 s each on 16 vCPUs (AMD EPYC, Intel Xeon).", "search for the step's paths with the learned potential PET-MAD and D3(BJ), 2 runs (81 atoms): 314 to 1,493 s each on 16 vCPUs (AMD EPYC, Intel Xeon).", "starts for a second search with the learned potential PET-MAD and D3(BJ), 2 runs (81 atoms): 117 to 124 s each on 8 vCPUs (AMD EPYC).", "searches for saddles and their ends with a learned potential, and not DFT, 2 runs (81 atoms): 37 to 92 s each on one shared H100.", "search for the lowest product with the learned potential PET-MAD and D3(BJ) (81 atoms): 108 s on 16 vCPUs (AMD EPYC).", "r²SCAN+rVV10 relaxation of a molecule in the DFT code, with the learned potential PET-MAD choosing the steps (1 atoms): 36 s on 8 vCPUs (AMD EPYC).", "r²SCAN+rVV10 single point of a molecule in the DFT code, with a search for lower electronic states (1 atoms): 39 s on 8 vCPUs (AMD EPYC).", "rev-vdW-DF2 single point of a molecule in the DFT code, with a search for lower electronic states (1 atoms): 11 s on 8 vCPUs (AMD EPYC).", "RPBE single point of a molecule in the DFT code, with a search for lower electronic states (1 atoms): 8 s on 8 vCPUs (AMD EPYC).", "HSE06-D3(BJ) single point of a molecule in the DFT code, with a search for lower electronic states (1 atoms): 8 s on 8 vCPUs (AMD EPYC).", "rev-vdW-DF2 single point, with a search for lower electronic states, 5 runs (80 to 81 atoms): 31 to 112 s each on 16 vCPUs (AMD EPYC, Intel Xeon).", "RPBE single point, with a search for lower electronic states, 5 runs (80 to 81 atoms): 21 to 78 s each on 16 vCPUs (AMD EPYC, Intel Xeon).", "HSE06-D3(BJ) single point, with a search for lower electronic states, 3 runs (80 to 81 atoms): 13 to 18 s each on one H200.", "r²SCAN+rVV10 force constants by finite differences in the DFT code, 6 runs (80 to 81 atoms): 249 to 1,727 s each on 16 vCPUs (AMD EPYC, Intel Xeon).", "r²SCAN+rVV10 force constants by finite differences in the DFT code (1 atoms): 29 s on 8 vCPUs (AMD EPYC).", "r²SCAN+rVV10 search for saddles and their ends in the DFT code, with the learned potential PET-MAD choosing the steps (81 atoms): 1,066 s on 16 vCPUs (Intel Xeon).", "HSE06-D3(BJ) single point, with a search for lower electronic states, 2 runs (81 atoms): 333 to 421 s each on 16 vCPUs (AMD EPYC, Intel Xeon 6975P-C).", "single points of a molecule or a capped cluster in HSE06-D3(BJ), ωB97M-V, r²SCAN+rVV10, in a triple-zeta basis, in the DFT code, 5 runs (1 to 29 atoms): 4 to 156 s each on 8 vCPUs (AMD EPYC, Intel Xeon).", "CCSD(T) of a molecule or a capped cluster in a triple-zeta basis, with MP2 in a quadruple-zeta one, in the DFT code, 4 runs (25 to 29 atoms): 167 to 2,500 s each on 32 vCPUs (AMD EPYC 9755, Intel Xeon).", "CCSD(T) of a molecule or a capped cluster in a triple-zeta basis, with MP2 in a quadruple-zeta one, in the DFT code (1 atoms): 3 s on 8 vCPUs (AMD EPYC).", "search for open lines to the bond with the learned potential PET-MAD and D3(BJ) (81 atoms): 259 s on 16 vCPUs (Intel Xeon).", "r²SCAN+rVV10 search for a direct attack in the DFT code, with the learned potential PET-MAD choosing the steps, 5 runs (81 atoms): 208 to 1,073 s each on 16 vCPUs (AMD EPYC, Intel Xeon).", "first guesses at the step's saddles with the learned potential PET-MAD and D3(BJ) (81 atoms): 93 s on 16 vCPUs (AMD EPYC).", "relaxations with a learned potential, and not DFT (81 atoms): 16 s on one shared H100.", "checks of the proposed structures with the learned potential PET-MAD and D3(BJ) (81 atoms): 20 s on 8 vCPUs (Intel Xeon).", "search for an intact product with the learned potential PET-MAD and D3(BJ) (81 atoms): 498 s on 16 vCPUs (AMD EPYC)."]}